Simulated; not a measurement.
{"formula": "ZnScGaO4", "space_group": "R3m", "property": "Seebeck coefficient against doping and temperature", "of": {"carriers": "electrons"}, "method": {"name": "Boltzmann equation at a constant relaxation time, on HSE06's bands with spin–orbit coupling, as our own script fitted them to its levels and r²SCAN's", "program": "The DFT code and BoltzTraP2 26.3.1", "known_error": "In our only tests with gaps over 1 eV in r²SCAN, on three oxides and TiCoSb, whose gaps reach 2.2 eV, it fell short of all 14 measured coefficients, typically by a third. Our checks add no k-points between the lines that a note describes, so a value can occasionally be off by several times what they show, above all where many bands cross near an edge, as in a supercell."}, "notes": ["Each mass is that of one parabolic band with as many electrons and the same conductivity or Seebeck coefficient.", "The values without an axis are for grains of all orientations side by side.", "While one sign of carrier conducts, the coefficient depends on how the relaxation time changes with energy, and not on its length. The second set of values has scattering in proportion to the density of states, which in doped crystals missed measurements by more, nearly always falling short, and sometimes had the wrong sign.", "The highest power factor is sought among the dopings of 10¹⁷ to 10²¹ per cm³ that give the coefficient the carriers' own sign, and leave the Fermi level within 0.5 eV of the gap.", "Doping only moves the Fermi level in the static crystal's bands, which is crude at 10²¹ per cm³. Phonon drag and polarons are left out, and whether the crystal can be so doped or so heated isn't calculated.", "The remaining notes are on the crystal's structure and ground state.", "The gap in r²SCAN is typically 20 to 30% too narrow, by our tests."], "caution": "Some of these results are doubtful; see the notes after them.", "values": {"net_doping_per_cm3": [1e+18, 1e+19, 1e+20, 1e+21], "seebeck_coefficient_microvolt_per_K": {"300 K": [-366, -179, -53, null], "600 K": [-456, -262, -99, null], "900 K": [-510, -314, -138, null]}, "seebeck_coefficient_with_scattering_by_density_of_states_microvolt_per_K": {"300 K": [-321, -139, -30, null], "600 K": [-407, -215, -62, null], "900 K": [-458, -262, -91, null]}, "seebeck_coefficient_by_axis_microvolt_per_K": {"a": {"300 K": [-366, -180, -54, null], "600 K": [-458, -264, -102, null], "900 K": [-514, -318, -142, null]}, "c": {"300 K": [-364, -178, -50, null], "600 K": [-453, -259, -94, null], "900 K": [-503, -307, -127, null]}}, "conductivity_over_relaxation_time_1e18_per_ohm_m_s": {"300 K": [0.074, 0.73, 6.8, null], "600 K": [0.071, 0.71, 6.6, null], "900 K": [0.068, 0.68, 6.4, null]}, "conductivity_over_relaxation_time_by_axis_1e18_per_ohm_m_s": {"a": {"300 K": [0.077, 0.77, 7.2, null], "600 K": [0.075, 0.74, 7.0, null], "900 K": [0.072, 0.72, 6.9, null]}, "c": {"300 K": [0.068, 0.67, 5.9, null], "600 K": [0.064, 0.64, 5.7, null], "900 K": [0.06, 0.59, 5.4, null]}}, "fermi_level_above_the_conduction_band_bottom_eV": {"300 K": [-0.04, 0.03, 0.2, null], "600 K": [-0.14, -0.02, 0.19, null], "900 K": [-0.27, -0.08, 0.16, null]}, "conductivity_mass_in_electron_masses": {"300 K": [0.38, 0.38, 0.42, null], "600 K": [0.4, 0.4, 0.43, null], "900 K": [0.41, 0.42, 0.44, null]}, "seebeck_mass_in_electron_masses": {"300 K": [0.37, 0.37, 0.38, null], "600 K": [0.38, 0.38, 0.39, null], "900 K": [0.38, 0.38, 0.39, null]}, "highest_power_factor_over_relaxation_time_1e10_W_per_m_K2_s": {"300 K": 2.5, "600 K": 6.8, "900 K": 12}, "doping_at_that_power_factor_per_cm3": {"300 K": 2e+19, "600 K": 5e+19, "900 K": 1e+20}, "seebeck_coefficient_at_that_power_factor_microvolt_per_K": {"300 K": -129, "600 K": -136, "900 K": -140}, "gap_of_these_bands_eV": 4.2}, "structure": {"cell": {"a": 3.271, "c": 25.517}, "sites": [["Zn", "3a", 0, 0, 0], ["Sc", "3a", 0, 0, 0.2169], ["Ga", "3a", 0, 0, 0.4347], ["O", "3a", 0, 0, 0.102], ["O", "3a", 0, 0, 0.3575], ["O", "3a", 0, 0, 0.5113], ["O", "3a", 0, 0, 0.9234]], "relaxed_in": "r²SCAN", "starting_structure": "a calculated one, made by putting other elements into a structure from the Materials Project or the Crystallography Open Database and relaxing it with the learned potential PET-OMat"}, "ground_state": {"method": "r²SCAN", "program": "dft", "energy_above_hull_meV_per_atom": 36, "magnetic_order": "none"}, "notes_on_the_results": {"notes": ["The bands are r²SCAN's, corrected by a fit to HSE06's own levels at 52 k-points. Near the edges the fit misses a point that is left out of it by about 6 meV, on average.", "The bands have a gap of 4.20 eV, against a gap of 2.92 eV in r²SCAN with spin–orbit coupling.", "Within 0.3 eV of their bottom, the conduction bands have minima at Γ (one valley).", "The sums count the calculated bands' states within 1.2 eV of the band edges, with BoltzTraP2's limit on the Fermi function's argument (fd._FD_XMAX) set to 60. For the second set, our script finds the mean squared velocity at each energy in bins of 0.005 meV, on up to eight randomly shifted k-meshes.", "BoltzTraP2 interpolated the bands from 773 k-points that symmetry leaves distinct, and misses further points near the edges by about 1 meV. The crystal's lattice planes lie up to 8.5 Å apart, so each k-point near a band edge was put on a line of 16 across the zone, at right angles to those planes. As a check, the sums were repeated with lines of half as many, and with a Fourier series that is smoother from one line to the next, each time with other random shifts. That changes the given tables of Seebeck coefficients and conductivities by 1% or less, with a coefficient's size taken as at least 86 μV/K and at most 500.", "A null Seebeck coefficient at one doping is where the Fermi level would lie over 0.5 eV beyond the gap, which wasn't calculated."]}, "run_times": {"this_property": ["r²SCAN+SOC single point with band energies (7 atoms, 121 k-points, bands at 66 k-points): 5 s on 16 vCPUs (AMD EPYC).", "r²SCAN+SOC single point with band energies, 4 runs (7 atoms, 121 k-points): from 11 s (bands at 12 k-points) to 16 s (bands at 41 k-points) on 4 vCPUs (Intel Xeon), summing to 52 s.", "Gaussian-process model of a hybrid's correction to the bands, 3 runs: 1 to 2 s each on 4 vCPUs (AMD EPYC), summing to 5 s.", "HSE06+SOC single point with band energies, 2 runs (7 atoms, 100 k-points, light settings): 86 s (bands at 17 k-points) and 2.2 min (bands at 21 k-points) on 16 vCPUs.", "r²SCAN+SOC single point with band energies, 3 runs (7 atoms, 121 k-points, bands at 221 k-points): 13 to 14 s each on 16 vCPUs (Intel Xeon), summing to 40 s.", "BoltzTraP2, band interpolation and Boltzmann transport, 3 runs (7 atoms, 12 bands): from 25 s to 29 s (both of those: 773 irreducible k-points) on 4 vCPUs (AMD EPYC), summing to 80 s.", "BoltzTraP2, band interpolation and search for valleys (7 atoms, 12 bands, 116 irreducible k-points): 9 s on 4 vCPUs (AMD EPYC).", "Together these used 80 vCPU-minutes."]}}